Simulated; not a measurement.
{"formula": "Rb2K3NaCl6", "space_group": "C2/m", "property": "orbital make-up of the electronic states", "method": {"name": "r²SCAN+rVV10, with Löwdin's projections of the states", "program": "our DFT code", "known_error": "In our tests on 61 crystals, our DFT code and VASP agreed within 0.05 eV on a centre and 1 point on a share nine times in ten, but another choice of orbitals often changes a share by 10 to 60% of itself, and typically moves a centre by 0.1 eV, or by 0.3 for an early metal's d and 0.7 for a metal's p."}, "notes": ["Our DFT code projects the states on free atoms' orbitals, made orthogonal by Löwdin's method, and our own script averages over energy, so counts and shares are approximate.", "A shell's centre is the mean energy of the middle 80% of its filled states, over all its element's atoms, and its marks are the means around their 10% and 90% points. Its count includes its share of the bonds, so a formally empty shell has one too.", "Energies are from the valence-band top, and states are counted down to −17 eV. A shell may have gaps between its marks, so its centre is a mean and needn't be a level. Weight in a distant band can pull a mark far out, and the centre too.", "The shares of the highest filled and the lowest empty state are means over any states that are degenerate with them. Those within 0.3 eV can differ, since a flatter band nearby can outweigh that state.", "These states are calculated without spin–orbit coupling, which would split Rb 4p.", "The remaining notes are on the crystal's structure and ground state.", "The gap of a halide in r²SCAN+rVV10 is typically 25 to 35% too narrow, by our tests."], "caution": "Some of these results are doubtful; see the notes after them.", "structure": {"cell": {"a": 7.686, "b": 13.288, "c": 7.611, "beta": 109.7}, "sites": [["Rb", "4g", 0, 0.1663, 0], ["K", "2c", 0, 0, 0.5], ["K", "4h", 0, 0.3302, 0.5], ["Na", "2b", 0, 0.5, 0], ["Cl", "4i", 0.2764, 0, 0.2457], ["Cl", "8j", 0.2386, 0.3449, 0.2501]], "relaxed_in": "r²SCAN+rVV10", "starting_structure": "a calculated one from the Alexandria database"}, "values": {"filled_shells": {"Rb 4p": {"electrons_per_atom": 6.0, "centre_eV": -8.09, "lower_mark_eV": -8.2, "upper_mark_eV": -8.0}, "K 3p": {"electrons_per_atom": 6.0, "centre_eV": -10.9, "lower_mark_eV": -11.0, "upper_mark_eV": -10.8}, "Cl 3p": {"electrons_per_atom": 5.8, "centre_eV": -0.47, "lower_mark_eV": -0.9, "upper_mark_eV": -0.2}}, "shares_within_0.3_eV_of_the_valence_band_top_percent": {"Cl 3p": 98, "the rest": 2}, "shares_within_0.3_eV_of_the_conduction_band_bottom_percent": {"Cl 3p": 2, "the rest": 98}, "shares_of_the_highest_filled_state_percent": {"Cl 3p": 99, "the rest": 1}, "shares_of_the_lowest_empty_state_percent": {"the rest": 100}}, "ground_state": {"method": "r²SCAN+rVV10", "program": "our DFT code", "energy_above_hull_meV_per_atom": 26, "magnetic_order": "none"}, "notes_on_the_results": {"notes": ["The highest energy at which Rb 4p holds most of the states is −8.03 eV, and the next band begins 6.75 eV above that. The highest energy at which K 3p holds most of the states is −10.73 eV, and the next band begins 2.55 eV above that.", "The rest of the states lies in shells that aren't named, such as most elements' outer s, or in no orbital, as between the atoms. At the conduction-band bottom it is so large that the named shells are a poor description. Most metals' empty p shells aren't projected on, so their neighbours' counts and shares take in part of that weight."]}, "run_times": {"this_property": ["Our DFT code, r²SCAN+rVV10 single point with density of states (12 atoms, 4×4×4 k-mesh, 648-point k-mesh for the density of states): 40 s on 16 vCPUs (Intel Xeon)."]}}